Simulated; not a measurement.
{"formula": "Cu2V2O7", "space_group": "C2/m", "property": "relaxed structure and formation energy", "method": {"name": "r²SCAN", "program": "dft", "known_error": "On oxides and halides in our tests, it missed measured formation enthalpies by 0.07 eV per atom and volumes by 1% on average. Its competing phases and elements may have used one too. Put on one zero, their energies agreed within 0.13 meV per atom in nine of ten, but about one magnetic run in fifty ended in another state."}, "notes": ["A learned potential took the relaxation's first steps, and DFT finished it. No distortion of lower symmetry was looked for, except any that an order of spins or orbitals brings, so the crystal may be unstable against one.", "The hull is built from a list of measured and predicted phases of these elements, in the same method. Most of those were relaxed by a learned potential and then loosely by DFT, which in a few left the potential's cell as it was.", "In our tests the cohesive energies of 22 transition metals missed by 0.4 eV per atom on average, and a compound carries its elements' errors in proportion.", "A label such as O1 counts that element's sites, in the structure's order.", "The formation energy is relative to fcc Cu, bcc V and O₂ molecules.", "r²SCAN can choose the wrong magnetic order, or give one to a crystal that really has none."], "caution": "Some of these results are doubtful; see the notes after them.", "structure": {"cell": {"a": 7.612, "b": 8.167, "c": 5.103, "beta": 113.43}, "sites": [["Cu", "4g", 0, 0.3199, 0], ["V", "4i", 0.1993, 0, 0.4105], ["O", "2c", 0, 0, 0.5], ["O", "4i", 0.4013, 0, 0.7348], ["O", "8j", 0.1895, 0.1677, 0.2164]], "relaxed_in": "r²SCAN", "before_relaxation": {"source": "a calculated one from the Alexandria database", "space_group": "C2/m", "cell": {"a": 8.017, "b": 8.273, "c": 5.302, "beta": 115.47}, "sites": [["Cu", "4g", 0, 0.3214, 0], ["V", "4i", 0.1925, 0, 0.4146], ["O", "2c", 0, 0, 0.5], ["O", "4i", 0.3989, 0, 0.7366], ["O", "8j", 0.1805, 0.1683, 0.2212]]}}, "values": {"formation_energy_eV_per_atom": -1.872, "energy_above_hull_meV_per_atom": 15, "cohesive_energy_eV_per_atom": 5.24, "band_gap_eV": 1.38, "gap_is_direct": false, "least_direct_gap_eV": 1.53, "density_g_per_cm3": 3.89, "volume_Å3_per_atom": 13.23, "magnetic_order": "antiferromagnetic", "kind_of_order_is_decided_in_this_method": true, "net_moment_μB_per_formula_unit": 0.0, "dimensions_of_bonding": 3, "is_polar": false, "nearest_neighbours_Å": {"V–O": 1.67, "Cu–O": 1.89}, "neighbours": {"Cu": "4 O (2 at 1.89 and 2 at 1.94 Å) [CuO₄, with angles of 81, 96, 98 and 154°]", "V": "4 O (2 at 1.67, 1 at 1.75 and 1 at 1.76 Å) [VO₄ tetrahedron]", "O1": "2 V at 1.75 Å (180° apart)", "O2": "1 V at 1.76 Å and 2 Cu at 1.94 Å", "O3": "1 V at 1.67 Å and 1 Cu at 1.89 Å (V–O–Cu 137°)"}, "shortest_distances_of_other_pairs_Å": {"Cu–Cu": 2.94, "Cu–V": 3.31, "V–V": 3.5}, "lowest_mixture_of_other_formulas": [{"formula": "Cu3V2O8", "space_group": "P2_1/c", "share_of_atoms": 0.591, "formation_energy_eV_per_atom": -1.714, "structure_is_from": "the Materials Project"}, {"formula": "CuV2O6", "space_group": "P-1", "share_of_atoms": 0.409, "formation_energy_eV_per_atom": -2.122, "structure_is_from": "the Materials Project"}], "energy_above_that_mixture_meV_per_atom": 9}, "measured": ["Measured on Cu2V2O7 (phase not stated): band gap 2.2 eV (sonication-assisted sol-gel sample).", "Measured on Cu2V2O7 (β (ziesite), C2/c): density 3.86 g/cm³ (measured specific gravity, synthetic).", "Measured on Cu2V2O7 (β (ziesite), C2/c): density 3.869 g/cm³ (calculated from X-ray cell).", "Measured on Cu2V2O7 (C2/c): optical gap 1.91 eV (at 0.11 GPa, at room temperature, by optical absorption, on a single crystal).", "Measured on V2Cu2O7 (Fdd2): volume 12.71 Å³/atom (diffraction).", "Measured on V2Cu2O7 (Fdd2): volume 12.67 Å³/atom (diffraction)."], "notes_on_the_results": {"notes": ["Through its 4 O, Cu shares an edge with 1 Cu, and corners with 4 V. Through its 4 O, V shares corners with 4 Cu and 1 V (V–O–V 180°).", "The crystal lies 15 meV per atom above another structure of this formula, a measured one (COD 9009357) in space group C2/c. That structure has a formation energy of −1.888 eV per atom and 13.2 Å³ per atom, and is listed with 22 atoms in its primitive cell. On its own mesh of k-points, that structure's gap is 1.3 eV in r²SCAN (a full calculation may find another magnetic order, and a gap that differs by about 1 eV).", "The band gap is indirect, from a point near k = (0.58, 0, −0.43) to a point near k = (0.27, 0, 0.08). The least direct gap lies at a point near k = (0.28, 0, 0.1). Here k is in the reciprocal axes of the conventional cell.", "Without a U, the gap in r²SCAN of a compound with moments on an open d shell can be several times too narrow."]}, "run_times": {"relaxation_and_ground_state": ["The learned potential PET-OMat, first guess at the structure, which DFT may not use (11 atoms): 13 s on 4 vCPUs (AMD EPYC).", "r²SCAN single point, 5 runs (11 atoms): from 10 s (120 k-points, light settings) to 21 s (120 k-points, spin-polarised, light settings) on 4 vCPUs (AMD EPYC), summing to 75 s.", "r²SCAN single point, 13 runs (spin-polarised): from 8 s (22 atoms, 60 k-points, light settings) to 19 s (22 atoms, 72 k-points, light settings) on 16 vCPUs (AMD EPYC), summing to 2.8 min.", "r²SCAN relaxation, 3 runs (11 atoms, spin-polarised): from 10 s (120 k-points, 2 steps) to 18 s (120 k-points, 9 steps) on 16 vCPUs (AMD EPYC), summing to 39 s.", "r²SCAN single point with band energies, 3 runs (11 atoms, 288 k-points, spin-polarised): from 17 s (bands at 22 k-points) to 24 s (bands at 138 k-points) on 16 vCPUs (AMD EPYC), summing to 64 s.", "Together these used 78 vCPU-minutes."]}}